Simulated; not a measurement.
{"formula": "Zn3Al4", "space_group": "C2/m", "property": "orbital make-up of the electronic states", "method": {"name": "r²SCAN, with Löwdin's projections of the states", "program": "our DFT code", "known_error": "In our tests on 61 crystals, our DFT code and VASP agreed within 0.05 eV on a centre and 1 point on a share nine times in ten, but another choice of orbitals often changes a share by 10 to 60% of itself, and typically moves a centre by 0.1 eV, or by 0.3 for an early metal's d and 0.7 for a metal's p."}, "notes": ["Our DFT code projects the states on free atoms' orbitals, made orthogonal by Löwdin's method, and our own script averages over energy, so counts and shares are approximate.", "A shell's centre is the mean energy of the middle 80% of its filled states, over all its element's atoms, and its marks are the means around their 10% and 90% points. Its count includes its share of the bonds, so a formally empty shell has one too.", "In our tests against measurement (in arXiv:1505.05245 and arXiv:2007.11150), r²SCAN put the d states of Zn and Cd 1.6 to 3.2 eV too high.", "Energies are from the Fermi level, and states are counted down to −17 eV. A shell may have gaps between its marks, so its centre is a mean and needn't be a level. Weight in a distant band can pull a mark far out, and the centre too.", "Densities of states are of both spins, and are converged to about 5%, except beside narrow peaks and in dips. Those at the Fermi level are averaged over about 0.1 eV, so beside a steep edge they take in its tail."], "caution": "Some of these results are doubtful; see the notes after them.", "values": {"filled_shells": {"Zn 3d": {"electrons_per_atom": 9.9, "centre_eV": -7.93, "lower_mark_eV": -8.4, "upper_mark_eV": -7.4}, "Al 3p": {"electrons_per_atom": 2.5, "centre_eV": -4.42, "lower_mark_eV": -8.9, "upper_mark_eV": -0.8}}, "states_at_the_fermi_level_per_eV_per_atom": 0.35, "mean_states_per_eV_per_atom_in_ranges_from_the_fermi_level": {"−1.5 to 0 eV": 0.32, "−0.3 to 0 eV": 0.33, "0 to 0.3 eV": 0.34, "0 to 1.5 eV": 0.35}, "shares_at_the_fermi_level_percent": {"Al 3p": 51, "Zn 3d": 2, "the rest": 47}, "states_at_the_fermi_level_per_eV_per_atom_of_its_element": {"Zn 3d": 0.013, "Al 3p": 0.31}}, "structure": {"cell": {"a": 12.716, "b": 2.83, "c": 6.845, "beta": 116.55}, "sites": [["Zn", "2a", 0, 0, 0], ["Zn", "4i", 0.2236, 0, 0.1497], ["Al", "4i", 0.0793, 0, 0.7092], ["Al", "4i", 0.3645, 0, 0.6035]], "relaxed_in": "r²SCAN", "starting_structure": "a calculated one from the Alexandria database"}, "ground_state": {"method": "r²SCAN", "program": "our DFT code", "energy_above_hull_meV_per_atom": 70, "magnetic_order": "none"}, "notes_on_the_results": {"notes": ["Within 1.5 eV of the Fermi level the density of states, per eV and atom and averaged over about 0.1 eV, is highest (0.37) at +1.40 eV. Within 1.5 eV of the Fermi level it is lowest (0.31) at the lower end of that range.", "The rest of the states lies in shells that aren't named, such as most elements' outer s, or in no orbital, as between the atoms. At the Fermi level it is so large that the named shells are a poor description. Most metals' empty p shells aren't projected on, so their neighbours' counts and shares take in part of that weight."]}, "run_times": {"this_property": ["Our DFT code, r²SCAN single point with density of states (7 atoms, 1,014 k-points, 6,336-point k-mesh for the density of states): 39 s on 16 vCPUs (AMD EPYC)."]}}